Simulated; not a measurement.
{"formula": "Ta5B6", "space_group": "Cmmm", "property": "dilute substitutional solute", "of": {"solute": "Al"}, "method": {"name": "r²SCAN supercell, relaxed in a fixed cell and corrected for its strain", "program": "dft", "known_error": "In pure non-magnetic metals, plain r²SCAN missed 22 measured heats of solution by 0.13 eV on average and up to 0.5, 32 changes of volume by 0.6 Å³ and up to 3.8, with transition metals' the worst, and 18 bindings with a vacancy by 0.07 eV and up to 0.2, and all three heats at saturation were 0.3 to 0.7 eV too high; no compound was checked."}, "notes": ["One atom of Al took the place of one of Ta or B in a supercell of 99 atoms that repeats every 9.4 Å, and the atoms were relaxed in the fixed cell. Each of six unlike sites was calculated.", "An element's sites are numbered in the order in which the structure lists them.", "The values leave out spin–orbit coupling."], "structure": {"cell": {"a": 3.142, "b": 22.657, "c": 3.288}, "sites": [["Ta", "2a", 0, 0, 0], ["Ta", "4i", 0, 0.3857, 0], ["Ta", "4j", 0, 0.1943, 0.5], ["B", "4i", 0, 0.2733, 0], ["B", "4j", 0, 0.0825, 0.5], ["B", "4j", 0, 0.4604, 0.5]], "relaxed_in": "r²SCAN", "starting_structure": "a measured one from the Crystallography Open Database"}, "values": {"replaces": "Ta", "site": ["Ta", "4j", 0, 0.1943, 0.5], "heat_of_solution_from_its_element_eV": 0.79, "chemical_potential_of_the_replaced_atom_for_that_heat_from_its_element_eV": -1.31, "heat_of_solution_at_saturation_eV": 0.84, "change_of_volume_Å3_per_solute_atom": -2.6}, "ground_state": {"method": "r²SCAN", "program": "dft", "energy_above_hull_meV_per_atom": 0, "magnetic_order": "none"}, "notes_on_the_results": {"notes": ["Its heat of solution on Ta3 is 0.79 eV, counted from fcc Al (space group Fm-3m). That is for the growth of the host that favours the solute most, with a chemical potential, counted from the element at 0 K, of −1.31 eV for Ta, in equilibrium with solid Ta₃B₄ from the Materials Project. The heat would be 0.80 eV on Ta2, 1.24 eV on Ta1, 2.70 eV on B1, 2.72 eV on B2 and 3.41 eV on B3, in the growth that favours each. So those differences needn't be site preferences. The Al prefers the site of Ta3 to that of B1 by 1.94 eV where the host is grown poorest in Ta, and the site of Ta3 to that of B1 by 1.88 eV where it is poorest in B. At saturation the heat on Ta3 is 0.84 eV, with chemical potentials, counted from the elements at 0 K, of −0.05 eV for Al and −1.31 eV for Ta, in equilibrium with solid Ta₃B₄ from the Materials Project and solid TaAl₃ from the Materials Project. The higher the heat at saturation, the less dissolves.", "With the Al on Ta3, relaxing moves the nearest atoms: 7 B by under 0.01 Å on average. The Al stays on the site, and as nearest neighbours has 7 B at 2.39 to 2.56 Å. By the cell's stress and the host's bulk modulus, each atom of Al would shrink the crystal by 2.6 Å³, or 24% of a mean atom's volume. This state has no moments, and no run started with one on the solute.", "On Ta2 the Al would change the volume by −2.5 Å³, and has 7 B at 2.39 to 2.52 Å and 4 Ta at 2.85 Å. On Ta1 it would change the volume by −1.9 Å³, and has 12 B at 2.43 to 2.46 Å. On B1 it would change the volume by +9.8 Å³, and has 2 B at 2.07 Å and 4 Ta at 2.47 Å. On B2 it would change the volume by +9.8 Å³, and has 2 B at 2.03 Å.", "No site between the atoms was calculated. Each cell was relaxed again after the Al had been pushed 0.3 Å off its place, so that no symmetry could hold it. That gained no more than 0.02 eV. A lower form may still have been missed. Zero-point motion and the entropy of vibrations are left out."]}, "run_times": {"this_property": ["Choice of a supercell: 3 s on 16 vCPUs (AMD EPYC).", "r²SCAN single point, 15 runs: from 28 s (11 atoms, 1,296 k-points) to 3.3 min (99 atoms, 144 k-points) on 16 vCPUs (AMD EPYC), summing to 26 min.", "r²SCAN relaxation in a fixed cell, 18 runs (99 atoms, 3×3×3 k-mesh): from 38 s to 2.8 min (both of those: 5 steps) on 16 vCPUs (AMD EPYC), summing to 24 min.", "Together these used 13 vCPU-hours.", "Its runs, timed or not, include those on the perfect crystal, but not any shared ones behind its elements' energies and its competing phases."]}}